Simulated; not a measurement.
{"material": "bilayer CuTe₂Cl", "family": "bilayers of layered halides, oxides and other crystals", "design": {"layer": "CuTe2Cl"}, "joint": "bilayer CuTe₂Cl", "method": "Two layers in vacuum, at 0 K, with their atoms and lattice relaxed in r²SCAN+rVV10 (PAW, 500 eV, and 700 eV for the lattice). They are also pressed up to 1.2 Å closer and relaxed again, and the lower minimum is kept. Stiffnesses are those between the layers' centres of mass, with each plane of atoms free to move as a whole, and that for shear is the mean of two directions. The parted layers keep the joint's lattice. Where a crystal has two unlike gaps that alternate, only one is calculated. Band gaps are found on a k-mesh, where any spin–orbit shift is r²SCAN's, and any shift to HSE06 is interpolated from a mesh that may be coarser. Energies and forces have no spin–orbit coupling or dipole correction. No other stacking, magnetic order or charge-density wave is sought.", "check_against_measurements": {"summary": "The gap was compared with those of 43 bulk crystals (Crystallography Open Database), 36 of them with halogens outermost. On the 40 that gave a value it was 0.02 Å too wide on average, and 0.11 Å off in a change between two of them, against 1.0 Å for predicting none. Only three had gaps under 2 Å, which came out about 0.16 Å too narrow, and without them the error is 0.09 Å against 0.46. All but one had at most 8 atoms in a layer's cell, as only half of the list does. The comparison leaves out hydroxides, which are unchecked, and five layers with pnictogens outermost that had been compared earlier, one of which was 1.1 Å wider than its bulk crystal. The stiffnesses were compared with 13 crystals' each, nearly all from a bulk crystal's elastic constants or vibrations, which needn't be a bilayer's. A change in the shear stiffness was off by a factor of 2.3, against 2.7 for predicting none, and one in the normal stiffness by a factor of 2.6, which is no better than predicting none. Without that same pnictogen the factors are 1.5 and 1.9. The work of separation is unchecked.", "properties": {"gap between the layers": {"bar": "met", "least_change_taken_as_resolved": "0.35 Å"}}, "failed": {"normal stiffness": "an error in a change of 0.96 in the logarithm, against a bar of 0.25 and 0.88 for predicting no change"}}, "start": "The layers began as they lie in a measured crystal, of space group 14 (the Crystallography Open Database's entry 2107068; Fenner, Acta Crystallographica B 32, 3084, 1976). Their gap began at 2.56 Å. Once relaxed, they were pressed 1.1 Å closer and relaxed again, which led to the same energy, within 0.002 J/m².", "spins": "The calculation has no spin polarisation, since parallel spins didn't lower the energy of one layer, as it began, by over 5 meV a cell.", "k_mesh": [11, 7], "values": {"normal_stiffness_GPa_per_nm": 59.8, "breathing_mode_per_cm": 34.2, "breathing_mode_share_of_rigid_motion": 0.98, "shear_stiffness_GPa_per_nm": 20.8, "shear_modes_per_cm": [17.6, 22.0], "gap_between_outermost_nuclei_angstrom": 2.613, "nearest_atoms": "Cl–Te", "nearest_distance_angstrom": 3.39, "work_of_separation_J_per_m2": 0.326, "rigid_pull_angstrom_and_J_per_m2": [[-0.365, 0.0589], [-0.185, 0.0129], [-0.005, 0.0], [0.175, 0.0082], [0.355, 0.0288], [0.535, 0.0557], [0.715, 0.0849], [0.895, 0.1138], [1.075, 0.141]], "one_layer_as_it_lies_in_the_joint": {"method": "HSE06 plus r²SCAN's spin–orbit shift", "band_gap_eV": 1.82}, "bilayer": {"method": "HSE06 plus r²SCAN's spin–orbit shift", "band_gap_eV": 1.47}}, "structure_before_relaxing": {"lattice_angstrom": [[4.935, 0.0, 0.0], [0.0, 8.207, 0.0], [0.0, 0.0, 22.68]], "symbols": ["Cu", "Cl", "Cl", "Te", "Te", "Cu", "Te", "Te", "Cu", "Cl", "Te", "Te", "Cl", "Cu", "Te", "Te"], "positions_angstrom": [[4.243, 8.198, 8.623], [3.004, 6.821, 10.058], [0.537, 6.78, 7.212], [1.088, 1.442, 9.811], [2.477, 1.438, 7.389], [1.775, 5.404, 8.647], [0.01, 3.957, 9.882], [3.556, 3.952, 7.459], [0.692, 2.591, 14.057], [1.931, 3.968, 12.622], [3.847, 1.14, 12.869], [2.458, 1.144, 15.291], [4.398, 4.009, 15.468], [3.16, 5.386, 14.033], [4.925, 6.833, 12.798], [1.379, 6.837, 15.221]], "layer": [0, 0, 0, 0, 0, 0, 0, 0, 1, 1, 1, 1, 1, 1, 1, 1]}, "structure": {"lattice_angstrom": [[5.0041, 0.0034, 0.0], [0.0056, 8.1228, 0.0], [0.0, 0.0, 22.68]], "symbols": ["Cu", "Cl", "Cl", "Te", "Te", "Cu", "Te", "Te", "Cu", "Cl", "Te", "Te", "Cl", "Cu", "Te", "Te"], "positions_angstrom": [[4.289, 8.099, 8.637], [3.022, 6.732, 10.036], [0.534, 6.712, 7.274], [1.002, 1.373, 9.836], [2.559, 1.386, 7.446], [1.776, 5.345, 8.653], [0.068, 3.929, 9.858], [3.515, 3.926, 7.487], [0.723, 2.583, 14.048], [1.989, 3.95, 12.649], [4.003, 1.186, 12.849], [2.447, 1.173, 15.239], [4.478, 3.969, 15.411], [3.235, 5.337, 14.032], [4.943, 6.752, 12.827], [1.496, 6.756, 15.198]], "layer": [0, 0, 0, 0, 0, 0, 0, 0, 1, 1, 1, 1, 1, 1, 1, 1]}, "run_times": ["r²SCAN+rVV10 single points, 2 runs (8 atoms): 16 to 95 s each on 16 vCPUs (AMD EPYC, Intel Xeon).", "r²SCAN+rVV10 relaxation of the lattice in the DFT code, 2 runs (16 atoms): 518 to 696 s each on 16 vCPUs (AMD EPYC, Intel Xeon).", "r²SCAN+rVV10 relaxation, 3 runs (8 to 16 atoms): 23 to 267 s each on 16 vCPUs (AMD EPYC, Intel Xeon).", "r²SCAN+rVV10 single points, 9 runs (16 atoms): 39 to 620 s each on 16 vCPUs (AMD EPYC, Intel Xeon).", "r²SCAN+rVV10 band edges, 4 runs (8 to 16 atoms): 14 to 52 s each on 16 vCPUs (AMD EPYC, Intel Xeon).", "r²SCAN spin–orbit band edges (8 atoms): 87 s on 16 vCPUs (AMD EPYC).", "HSE06 band edges, 2 runs (8 to 16 atoms): 239 to 1,613 s each on 16 vCPUs (AMD EPYC, Intel Xeon).", "r²SCAN spin–orbit band edges (16 atoms): 84 s on 60 vCPUs (AMD EPYC)."]}